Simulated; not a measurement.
{"formula": "Pd6PtAu5", "space_group": "Cmmm", "property": "Mössbauer parameters", "of": {"nucleus": "197Au"}, "method": {"name": "r²SCAN", "program": "dft", "known_error": "Those of linear gold(I) were 11 to 38% too small, and those of square-planar gold(III) up to 1.9 mm/s off, most of all where the measured one is near zero."}, "notes": ["Spin–orbit coupling is left out, which can move the gradients at and beside Pt and Au. In our tests it moved some heavy elements' by next to nothing, and Bi's in Bi₂Se₃ by over half."], "caution": "Some of these results are doubtful; see the notes after them.", "structure": {"cell": {"a": 3.992, "b": 12.062, "c": 7.963}, "sites": [["Pd", "4k", 0, 0, 0.245], ["Pd", "8n", 0, 0.3343, 0.2486], ["Pt", "2b", 0.5, 0, 0], ["Au", "2c", 0.5, 0, 0.5], ["Au", "4i", 0, 0.1659, 0], ["Au", "4j", 0, 0.1666, 0.5]], "relaxed_in": "r²SCAN", "starting_structure": "a calculated one from the Alexandria database"}, "values": {"sites": {"Au1": {"isomer_shift_mm_per_s": null, "quadrupole_splitting_mm_per_s": -0.32, "Vzz_1e21_V_per_m2": -2.99, "asymmetry": 0.36, "Vzz_axis": "along b"}, "Au2": {"isomer_shift_mm_per_s": null, "quadrupole_splitting_mm_per_s": -0.06}, "Au3": {"isomer_shift_mm_per_s": null, "quadrupole_splitting_mm_per_s": 0.13, "Vzz_1e21_V_per_m2": 1.15, "asymmetry": 0.62, "Vzz_axis": "along b"}}}, "ground_state": {"method": "r²SCAN", "program": "dft", "energy_above_hull_meV_per_atom": 30, "magnetic_order": "none"}, "notes_on_the_results": {"notes": ["The parameters are for atoms at rest. Velocities are for the γ ray of 77.3 keV. The splitting has the sign of eQVzz, for the ground level's tabulated quadrupole moment Q of +547 mb (Stone, IAEA, INDC(NDS)-0833, 2021). A site's number counts its element's sites in the structure's order.", "At Au1 the isomer shift comes out as +0.31 mm/s.", "At Au1, a coarser mesh of k-points changes the quadrupole splitting by 0.03 mm/s.", "At Au2 the isomer shift comes out as +0.40 mm/s.", "At Au2, a coarser mesh of k-points changes the quadrupole splitting by 0.04 mm/s.", "So its gradient, in 10²¹ V/m², isn't given as a value: Vzz = −0.57 along a and η = 0.18.", "At Au3 the isomer shift comes out as +0.24 mm/s.", "At Au3, a coarser mesh of k-points changes the quadrupole splitting by 0.01 mm/s.", "By Löwdin's projections in the DFT code, Au1's d orbitals hold 9.73 electrons, and dxy + dx²−y² − (dxz + dyz)/2 − dz² is −0.01, with z along the axis of Vzz; Au2's d orbitals hold 9.71 electrons, and dxy + dx²−y² − (dxz + dyz)/2 − dz² is 0.00, with z along the axis of Vzz; Au3's d orbitals hold 9.73 electrons, and dxy + dx²−y² − (dxz + dyz)/2 − dz² is +0.01, with z along the axis of Vzz. These counts move charge from anions to cations, so they compare only between sites with like neighbours, and to about 0.03 electron. A positive imbalance makes Vzz more positive, but uneven p orbitals, which aren't counted, often outweigh it.", "The isomer shift is against a source in Pt, from the density at the nucleus by a straight line that is fitted to the measured shifts of 12 sites. It misses those by nearly a fifth of their range, so the shift isn't given as a value."]}, "run_times": {"this_property": ["r²SCAN single point with electric field gradients (12 atoms, 960 k-points): 91 s on 4 vCPUs (Intel Xeon).", "r²SCAN single point with electric field gradients on a coarser k-mesh as a check (12 atoms, 432 k-points): 21 s on 4 vCPUs (Intel Xeon).", "r²SCAN single point (12 atoms, 480 k-points): 31 s on 16 vCPUs (Intel Xeon).", "Together these used 16 vCPU-minutes."]}}